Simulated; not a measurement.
{"what": "The passage of one Fe atom through monolayer 1H-MoS₂ with a 21.8° tilt boundary of pentagons and heptagons, with Mo–Mo bonds.", "series": ["Metals through monolayer 1H-MoS₂ with a 21.8° tilt boundary of pentagons and heptagons, with Mo–Mo bonds (the metal changes)", "Fe through openings in monolayer 1H-MoS₂ (the opening changes)"], "method": "Plane-wave PAW DFT in our DFT code, with a smooth cutoff about 510 eV, Gaussian smearing of 0.01 eV, a dipole correction and a search for lower electronic states at each minimum and top. Structures, and every value that names no other method, are from r²SCAN+rVV10 on Γ alone, at its own lattice constant. The values of HSE06+rVV10, rev-vdW-DF2, RPBE are single points at those structures, and not their own minima or saddles. HSE06's rVV10 has our DFT code's own fitted damping. RPBE has no dispersion. Each value under energies includes the change that r²SCAN+rVV10 gave on a Γ-centred 3×3 k-mesh. The periodic cell is neutral, with one guest, and the sheet free-standing, with no substrate, metal film or field. Energies are static, with no zero-point or thermal terms, and with collinear spin and no spin–orbit coupling.", "search": "The learned potential PET-MAD-S 1.6 proposed the structures: it dropped the atom on up to ten spots of each face (or of one, where they're alike) and put it at 16 random places in the sheet, all within 2.6 Å of the defect's middle, and relaxed 12 ways through, of which 1 had its minima relaxed in DFT. The minima and tops given here were then relaxed in r²SCAN+rVV10, with every atom free and the cell fixed, the tops by a climbing elastic band. The atom was also dropped into the widest channel in r²SCAN+rVV10 itself. The path is the lowest over all those hops, which may be joined through copies by symmetry. Hops that looked far lower than the highest weren't climbed. No path was tried on which the atom stays behind in place of one of the sheet's, so a lower route may exist.", "lab_check": "The barriers are unchecked, as we found no measured one for a metal's passage through a known opening. Against related measurements, mostly on supported sheets or bulk crystals, r²SCAN+rVV10 missed two of our marks. Taking a top under the free atom's energy plus 0.3 eV as passable, it gave 4 of 5 reported outcomes (3 of them inferred with DFT's help), but not the only one that was blocked, Au at bilayer silica. For K on graphene it gave a binding 46% (0.46 eV) stronger, and a height just over 7% lower, than those on graphite, against marks of 25% and 7%. It met our marks on 6 bond lengths in graphene's holes (1.2% off on average; 4 are EXAFS fits of N-doped carbon powders) and on adatoms' sites and magnetism (5 of 6 right, but not Co's site).", "known_errors": "The search can miss a lower path or minimum. A second one, with other random starts and twice the effort, moved 5 of 58 random cases' barriers by over 0.1 eV: one down by 0.4 eV (53%), and four up by 8 to 14%. Another learned potential led DFT to a barrier over 0.1 eV lower in 2 of 27 (by 4 to 5%), and to such a deeper minimum in 1 of 28 (by 7% of its binding). Cells about twice as large moved 10 barriers by 0.05 eV on average (1.5% of their mean, but 45% of the smallest), and their binding energies by up to 7%, though the cases that depend most on the k-mesh weren't among them. In 4 cases VASP, on the same structures, differed by up to 0.02 eV in the barrier (at most 8%) and up to 0.13 eV in the binding energy (29% of that one).", "definitions": "A minimum counts if the guest has pulled none of the sheet's atoms from its place and lies within 3.4 Å of the defect's axis, or else only where no other was found. A landing is the lowest such one that an atom dropped from that side relaxed into, which can lie within the sheet, or at which the proposed paths stopped at over 2.1 Å from the middle on that side, if the way from there has the same top. A barrier is the path's top over that landing, so it leaves out the energy to get away again afterwards. The binding energy is the free atom's and the empty sheet's, less that of the deepest minimum that counts, which needn't lie on the path. A height is over the sheet's middle plane, as that lies about the atom. The solid metal is bcc Fe.", "empty_sheet": {"cell": "Mo40S80", "unstrained_lattice_constant_A": 3.172, "faces_are_alike": true, "widest_straight_channel_radius_to_the_nuclei_A": 2.07, "cell_moment_muB": {"r²SCAN+rVV10": 0.0, "HSE06+rVV10": 0.0, "rev-vdW-DF2": 0.0, "RPBE": 0.0}, "highest_filled_and_lowest_empty_level_from_the_upper_vacuum_eV": {"r²SCAN+rVV10": [-5.43, -5.31], "HSE06+rVV10": [-5.77, -5.17]}, "about": "The cell holds two opposed boundaries, 10.5 Å apart, and its sides were relaxed before the guest came. The second has the other element's like bonds, and the levels can be its."}, "free_atom_moment_muB": {"r²SCAN+rVV10": 4.0, "HSE06+rVV10": 4.0, "rev-vdW-DF2": 4.0, "RPBE": 4.0}, "outcome": "In r²SCAN+rVV10 the opening holds the atom 2.4 eV more tightly than the perfect sheet does, so getting away costs more than passing.", "energies": {"barrier_from_above_eV": {"r²SCAN+rVV10": 0.84, "HSE06+rVV10": 0.91, "rev-vdW-DF2": 0.78, "RPBE": 0.91}, "binding_energy_eV": {"r²SCAN+rVV10": 4.51, "HSE06+rVV10": 4.05, "rev-vdW-DF2": 4.52, "RPBE": 3.71}, "top_over_the_free_atom_eV": {"r²SCAN+rVV10": -3.66, "HSE06+rVV10": -3.14, "rev-vdW-DF2": -3.74, "RPBE": -2.8}, "deepest_minimum_over_the_solid_metal_eV": {"r²SCAN+rVV10": 0.38}, "top_over_the_solid_metal_eV": {"r²SCAN+rVV10": 1.22}, "deepest_minimum_over_an_adatom_on_the_perfect_sheet_eV": {"r²SCAN+rVV10": -2.43, "HSE06+rVV10": -3.02, "rev-vdW-DF2": -2.23, "RPBE": -2.14}, "top_over_an_adatom_on_the_perfect_sheet_eV": {"r²SCAN+rVV10": -1.59, "HSE06+rVV10": -2.11, "rev-vdW-DF2": -1.45, "RPBE": -1.23}}, "agreement": {"barrier_from_above": "The 4 functionals span 0.13 eV (15% of r²SCAN+rVV10's value), and agree on the sign.", "binding_energy": "The 4 functionals span 0.81 eV (18% of r²SCAN+rVV10's value), and agree on the sign.", "top_over_the_free_atom": "The 4 functionals span 0.94 eV (26% of r²SCAN+rVV10's value), and agree on the sign."}, "rates": {"about": "log₁₀ of the passages a second of an atom at the upper landing, by Arrhenius's law with an assumed, and not calculated, attempt frequency of 10¹³ per second. It leaves out getting away on the far side, and the atom's leaving by easier ways.", "at_100_C": {"r²SCAN+rVV10": 1.7, "HSE06+rVV10": 0.7, "rev-vdW-DF2": 2.5, "RPBE": 0.7, "spread_in_decades": 1.8}, "at_400_C": {"r²SCAN+rVV10": 6.7, "HSE06+rVV10": 6.2, "rev-vdW-DF2": 7.2, "RPBE": 6.2, "spread_in_decades": 1.0}}, "landing_from_above": {"height_A": 1.4, "nearest_neighbours_A": {"S": [2.25, 2.39, 2.39], "Mo": [2.47, 2.47, 2.82, 2.82]}, "guest_hirshfeld_moment_muB": 2.8, "guest_bader_charge_e": 0.55, "largest_move_of_a_sheet_atom_A": 0.15, "cell_moment_muB": {"r²SCAN+rVV10": 4.0, "HSE06+rVV10": 4.0, "rev-vdW-DF2": 4.0, "RPBE": 4.0}, "highest_filled_and_lowest_empty_level_from_the_upper_vacuum_eV": {"r²SCAN+rVV10": [-5.44, -5.25], "HSE06+rVV10": [-5.77, -5.14]}}, "top_of_the_path": {"height_A": -0.0, "nearest_neighbours_A": {"Mo": [2.34, 2.36, 2.55, 2.62], "S": [2.36, 2.36, 2.5, 2.51]}, "guest_hirshfeld_moment_muB": 2.71, "guest_bader_charge_e": 0.56, "largest_move_of_a_sheet_atom_A": 0.45, "cell_moment_muB": {"r²SCAN+rVV10": 4.0, "HSE06+rVV10": 4.0, "rev-vdW-DF2": 4.0, "RPBE": 4.0}, "about_the_moments": "On the finer k-mesh r²SCAN+rVV10 gives the cell 2.0 μB, so these moments, and the splitting of any levels, come partly from the coarser one.", "highest_filled_and_lowest_empty_level_from_the_upper_vacuum_eV": {"r²SCAN+rVV10": [-5.56, -5.33], "HSE06+rVV10": [-5.9, -5.22]}, "energy_of_bending_the_sheet_alone_eV": 1.46}, "path": {"about": "From above to below, in r²SCAN+rVV10, without the finer mesh. Energies count from the landing from above, and the images' include the smearing's entropy.", "steps": [{"minimum_eV": 0.0, "height_A": 1.4, "nearest_neighbours_A": {"S": [2.25, 2.39, 2.39], "Mo": [2.47, 2.47, 2.82, 2.82]}}, {"hop": "climbed", "top_eV": 0.83, "images_height_A": [1.4, 0.99, 0.6, -0.0, -0.65, -1.01, -1.4], "images_eV": [0.0, 0.12, 0.57, 0.83, 0.52, 0.12, 0.0], "images_cell_moment_muB": [4.0, 2.0, 4.0, 4.0, 4.0, 4.0, 4.0]}, {"minimum_eV": 0.0, "height_A": -1.4, "nearest_neighbours_A": {"S": [2.25, 2.39, 2.39], "Mo": [2.47, 2.47, 2.82, 2.82]}}], "crosses_this_far_from_the_axis_A": 0.3}, "structures": {"about": "Cartesian positions in Å, from r²SCAN+rVV10, of the guest and of 24 of the sheet's atoms about its way.", "cell": [[16.932, 0.0, 0.0], [0.0, 20.971, 0.0], [0.0, 0.0, 17.0]], "empty": ["Mo 1.95 1.17 0.00", "S 0.56 2.29 1.57", "S 0.56 2.29 -1.57", "S -2.35 -3.32 1.53", "S -2.35 -3.32 -1.53", "Mo -1.20 -1.83 0.00", "S -4.81 1.44 1.61", "S -4.81 1.44 -1.61", "Mo -1.20 1.83 0.00", "S -2.35 3.32 1.53", "S -2.35 3.32 -1.53", "Mo -3.78 0.00 0.00", "S -1.87 0.00 1.51", "S -1.87 0.00 -1.51", "Mo 1.17 4.10 0.00", "S 3.65 1.44 1.61", "S 3.65 1.44 -1.61", "Mo 1.17 -4.10 0.00", "Mo 1.95 -1.17 0.00", "S 0.56 -2.29 1.58", "S 0.56 -2.29 -1.57", "S 3.65 -1.44 1.61", "S 3.65 -1.44 -1.61", "Mo 4.69 0.00 0.00"], "landing_from_above": ["Fe 0.30 0.00 1.46", "Mo 1.90 1.24 0.03", "S 0.53 2.36 1.70", "S 0.53 2.36 -1.53", "S -2.40 -3.39 1.58", "S -2.36 -3.35 -1.52", "Mo -1.22 -1.93 0.08", "S -4.84 1.45 1.61", "S -4.79 1.44 -1.61", "Mo -1.22 1.93 0.08", "S -2.40 3.39 1.58", "S -2.35 3.35 -1.52", "Mo -3.79 0.00 0.02", "S -1.94 0.00 1.60", "S -1.81 0.00 -1.40", "Mo 1.18 4.13 0.03", "S 3.64 1.47 1.61", "S 3.61 1.43 -1.61", "Mo 1.18 -4.13 0.03", "Mo 1.90 -1.24 0.03", "S 0.53 -2.36 1.70", "S 0.53 -2.36 -1.53", "S 3.64 -1.47 1.61", "S 3.61 -1.43 -1.61", "Mo 4.64 0.00 0.00"], "top_of_the_path": ["Fe -0.08 0.29 0.00", "Mo 2.10 1.19 0.00", "S 0.46 2.21 1.51", "S 0.46 2.21 -1.51", "S -2.37 -3.40 1.57", "S -2.37 -3.40 -1.57", "Mo -1.26 -1.97 0.00", "S -4.87 1.45 1.61", "S -4.87 1.45 -1.61", "Mo -1.53 2.13 0.00", "S -2.51 3.49 1.63", "S -2.51 3.49 -1.63", "Mo -3.82 0.02 0.00", "S -1.88 0.03 1.50", "S -1.89 0.03 -1.50", "Mo 1.14 4.06 0.00", "S 3.73 1.44 1.65", "S 3.73 1.44 -1.65", "Mo 1.19 -4.12 0.00", "Mo 2.04 -1.24 0.00", "S 0.57 -2.34 1.56", "S 0.57 -2.34 -1.56", "S 3.72 -1.48 1.62", "S 3.72 -1.48 -1.62", "Mo 4.74 -0.02 0.00"]}, "run_times": ["relaxation with r²SCAN+rVV10 in our DFT code (3 atoms): 6 s on 8 vCPUs (AMD EPYC).", "starting structures, relaxed by the learned potential PET-MAD-S 1.6 (120 atoms): 82 s on 4 vCPUs (AMD EPYC).", "relaxation with r²SCAN+rVV10 in our DFT code (120 atoms): 46 s on 16 vCPUs (AMD EPYC).", "r²SCAN+rVV10 relaxations in our DFT code, with searches for lower electronic states, 6 runs (120 to 121 atoms): 256 to 657 s each on 16 vCPUs (AMD EPYC, Intel Xeon).", "a search for resting places and paths, by the learned potential PET-MAD-S 1.6 (121 atoms): 1,133 s on 8 vCPUs (Intel Xeon).", "r²SCAN+rVV10 climbing elastic band in our DFT code, with a search for lower electronic states at its top (121 atoms): 2,520 s on 16 vCPUs (AMD EPYC).", "single points in our DFT code, with searches for lower electronic states, by r²SCAN+rVV10, rev-vdW-DF2, RPBE, 3 runs (1 to 121 atoms): 396 to 8,256 s each on 16 vCPUs (AMD EPYC, Intel Xeon).", "HSE06+rVV10 single point in our DFT code, started from r²SCAN+rVV10's, with searches for lower electronic states (121 atoms): 2,471 s on 32 vCPUs (Intel Xeon).", "HSE06+rVV10 single point in our DFT code, started from r²SCAN+rVV10's, with searches for lower electronic states (121 atoms): 3,787 s on 16 vCPUs (AMD EPYC).", "single points in our DFT code, with searches for lower electronic states, by r²SCAN+rVV10 (120 atoms): 4,262 s on 16 vCPUs (Intel Xeon).", "HSE06+rVV10 single point in our DFT code, started from r²SCAN+rVV10's, with searches for lower electronic states, 2 runs (1 to 120 atoms): 28 to 141 s each on one H200.", "single points in our DFT code, with searches for lower electronic states, by r²SCAN+rVV10, rev-vdW-DF2, RPBE (120 atoms): 770 s on 32 vCPUs (AMD EPYC).", "r²SCAN+rVV10 relaxation of the solid metal in our DFT code (1 atoms): 9 s on 8 vCPUs (AMD EPYC)."]}